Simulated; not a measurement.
{"formula": "Y3Bi", "space_group": "P4_2/n", "property": "relaxed structure and formation energy", "method": {"name": "r²SCAN+rVV10", "program": "our DFT code", "known_error": "On compounds with a large volume per atom in our tests, it missed measured formation enthalpies by 0.06 eV per atom and volumes by 1.7% on average. Its competing phases and elements may have used any of our builds. Put on one zero, their energies agreed within 0.13 meV per atom in nine of ten, but about one magnetic run in fifty ended in another state."}, "notes": ["A learned potential took the relaxation's first steps, and DFT finished it. No distortion of lower symmetry was looked for, except any that an order of spins or orbitals brings, so the crystal may be unstable against one.", "The hull is built from a list of measured and predicted phases of these elements, in the same method. Most of those were relaxed by a learned potential and then loosely by DFT, which in a few left the potential's cell as it was.", "In our tests the cohesive energies of 22 transition metals missed by 0.4 eV per atom on average, and a compound carries its elements' errors in proportion.", "Without spin–orbit coupling, which lowers free atoms of Tl, Pb, Bi and Po, the cohesive energy is too high.", "The states at the Fermi level are averaged over about 0.1 eV.", "A label such as Y1 counts that element's sites, in the structure's order.", "The formation energy is relative to hcp Y (ferromagnetic in r²SCAN+rVV10, unlike the real metal; the moments lower that metal by about 40 meV per Y atom) and rhombohedral Bi."], "caution": "Some of these results are doubtful; see the notes after them.", "values": {"formation_energy_eV_per_atom": -0.569, "energy_above_hull_meV_per_atom": 24, "cohesive_energy_eV_per_atom": 4.46, "band_gap_eV": 0.0, "states_at_fermi_level_per_eV_per_atom": 0.75, "unenhanced_sommerfeld_coefficient_mJ_per_K2_per_mol_of_atoms": 1.77, "density_g_per_cm3": 6.4, "volume_Å3_per_atom": 30.87, "magnetic_order": "antiferromagnetic", "kind_of_order_is_decided_in_this_method": false, "net_moment_μB_per_formula_unit": 0.0, "formation_energy_with_spin_orbit_eV_per_atom": -0.55, "band_gap_with_spin_orbit_eV": 0.0, "states_at_fermi_level_with_spin_orbit_per_eV_per_atom": 0.76, "dimensions_of_bonding": 3, "is_polar": false, "nearest_neighbours_Å": {"Y–Bi": 3.18}, "neighbours": {"Y1": "3 Bi (1 at 3.19, 1 at 3.26 and 1 at 3.32 Å) and 10 Y at 3.51 to 3.95 Å", "Y2": "4 Bi at 3.18 to 3.25 Å and 8 Y at 3.51 to 3.87 Å", "Y3": "2 Bi at 3.23 and 3.30 Å and 12 Y at 3.43 to 3.97 Å", "Bi": "9 Y at 3.18 to 3.32 Å"}, "lowest_mixture_of_other_formulas": [{"formula": "Y5Bi3", "space_group": "Pnma", "share_of_atoms": 0.667, "formation_energy_eV_per_atom": -0.889, "structure_is_from": "the Materials Project"}, {"formula": "Y", "share_of_atoms": 0.333}], "energy_above_that_mixture_meV_per_atom": 24}, "structure": {"origin_choice": 2, "cell": {"a": 12.543, "c": 6.28}, "sites": [["Y", "8g", 0.0353, 0.5709, 0.2342], ["Y", "8g", 0.1045, 0.2208, 0.0373], ["Y", "8g", 0.1426, 0.6657, 0.7147], ["Bi", "8g", 0.0507, 0.2105, 0.5425]], "relaxed_in": "r²SCAN+rVV10", "before_relaxation": {"source": "a calculated one from the Alexandria database", "space_group": "P4_2/n", "origin_choice": 2, "cell": {"a": 12.605, "c": 6.287}, "sites": [["Y", "8g", 0.0357, 0.5734, 0.2384], ["Y", "8g", 0.1044, 0.22, 0.0336], ["Y", "8g", 0.1424, 0.667, 0.716], ["Bi", "8g", 0.0499, 0.2082, 0.5386]]}}, "notes_on_the_results": {"notes": ["The values with spin–orbit coupling rest on a further run, with no atom moved and the spins started along c. All the others leave it out. In our tests on six compounds, our DFT code and VASP differed by 0.01 eV per atom on average in the coupling's effect on the formation energy. The coupling's change in the states at the Fermi level is only rough, above all near a band's edge, since its tetrahedra aren't corrected for the bands' curvature.", "Learned potentials relaxed some other structures of this formula and put them higher, and DFT didn't calculate them. The nearest are in space groups Pm-3m and P6_3/mmc, and are estimated to lie about 160 and 180 meV per atom higher.", "The relaxed crystal is itself among the listed phases, one built by analogy with a form of Y₃Sb.", "The magnetic order is undecided, since the lowest states are too close to rank with confidence. DFT often gives a metal weak moments that the real one lacks, so this one's may not be real."]}, "run_times": {"relaxation_and_ground_state": ["The learned potential PET-MAD, first guess at the structure, which DFT may not use (32 atoms): 17 s on 4 vCPUs (AMD EPYC).", "Our DFT code, r²SCAN+rVV10 single point, 33 runs: from 19 s (32 atoms, 32 k-points, light settings) to 40 min (32 atoms, 90 k-points, spin-polarised) on 16 vCPUs (Intel Xeon), summing to 2.6 h.", "Our DFT code, r²SCAN+rVV10 relaxation, 3 runs (spin-polarised): from 3.1 min (32 atoms, 54 k-points, 5 steps) to 31 min (32 atoms, 54 k-points, 4 steps) on 16 vCPUs (Intel Xeon), summing to 40 min.", "Our DFT code, r²SCAN+rVV10 single point with band energies (64 atoms, 45 k-points, bands at 34 k-points, spin-polarised): 4.6 min on 16 vCPUs (Intel Xeon).", "Our DFT code, r²SCAN+rVV10 single point with density of states (64 atoms, 3×3×3 k-mesh, 6×6×6 k-mesh for the density of states, spin-polarised): 2.4 min on 16 vCPUs (AMD EPYC).", "Our DFT code, r²SCAN+rVV10+SOC single point with density of states (64 atoms, 3×3×3 k-mesh, 6×6×6 k-mesh for the density of states): 34 min on 16 vCPUs (Intel Xeon).", "Together these used 63 vCPU-hours."]}}